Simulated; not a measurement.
{"formula": "InGeS3", "space_group": "P-31m", "property": "point defect", "of": {"defect": "S vacancy"}, "method": {"name": "HSE06 supercell at one k-point, with the atoms held where r²SCAN+rVV10 left them after a search in PBEsol, and corrected for its size", "program": "VASP 6.6.1, with our DFT code for the band gap and the permittivities, and pydefect 0.10.1 for the correction", "known_error": "Seven anion vacancies' levels were 0.5 eV from measured ones on average."}, "notes": ["Charges from +2 to −2 were calculated, in a supercell of 60 atoms whose images lie 10.9 Å apart. There, at one mean-value k-point, away from Γ, VASP relaxed 15 defect structures with PBEsol, and then, with r²SCAN+rVV10, the best at each charge that the defect held. A relaxation stops, often at its first step in the second functional, once it is predicted to gain under 4 meV more in the first or 8 meV in the second, and that gain is counted. One that runs out of steps may have up to 50 meV left. The size correction (after Kumagai and Oba) uses a static permittivity of 5.4 to 15.0 by axis.", "The remaining notes are on the crystal's structure and ground state.", "The gap in r²SCAN+rVV10 is typically 20 to 30% too narrow, by our tests."], "caution": "The crystal's structure or ground state is in some doubt; see the notes after the results.", "values": {"host_band_gap_eV": 1.91, "stable_charges": [0], "transition_levels": []}, "structure": {"cell": {"a": 6.298, "c": 6.549}, "sites": [["In", "2c", "1/3", "2/3", 0], ["Ge", "2e", 0, 0, 0.1782], ["S", "6k", 0.3433, 0, 0.2581]], "relaxed_in": "r²SCAN+rVV10", "starting_structure": "a calculated one from the Alexandria database"}, "ground_state": {"method": "r²SCAN+rVV10", "program": "our DFT code", "energy_above_hull_meV_per_atom": 6, "magnetic_order": "none"}, "notes_on_the_results": {"notes": ["VASP then ran HSE06 on three of the defect's structures and on the perfect cell, with the atoms held. Those are the states that were stable in r²SCAN or might become so, and the hybrid hasn't tested any other charge. The valence-band top is the perfect cell's highest level, moved by r²SCAN's step from its k-point to the true top, and the gap of 1.9 eV is HSE06's by our DFT code.", "The defect is neutral at every Fermi level, with no level found in the gap. No positive state was found to be stable in the gap. No negative state was found to be stable in the gap (though the crossing (0/−1) lies only 0.26 eV inside the conduction band).", "Counting from the valence-band top, the study from r²SCAN+rVV10's energies, in the same gap, has no level in the gap.", "At a charge of 0, its nearest Ge (at first 2.22 Å away) moves about 0.3 Å inwards, and its 2 nearest In (at first 2.67 Å away) move about 0.3 Å outwards.", "The remaining notes are on the crystal's structure and ground state.", "The crystal lies 6 meV per atom above another structure of this formula, one from our own calculations in space group R-3."]}, "run_times": {"this_property": ["Our DFT code, r²SCAN single point, 2 runs (10 atoms): 7 s (4×4×4 k-mesh) and 10 s (192 k-points) on 4 vCPUs (AMD EPYC).", "Our DFT code, r²SCAN single point with band energies, 2 runs (10 atoms, 4×4×4 k-mesh): 9 s (bands at 15 k-points) and 14 s (bands at 63 k-points) on 4 vCPUs (AMD EPYC).", "Our DFT code, HSE06 single point with band energies (10 atoms, 81 k-points, bands at 1 k-point): 60 s on 16 vCPUs (Intel Xeon).", "Our DFT code, r²SCAN single point with band energies (10 atoms, 96 k-points, bands at 4 k-points): 8 s on 4 vCPUs (Intel Xeon).", "Our DFT code, r²SCAN DFPT Γ-point phonons, permittivity and Born charges with their ground state (10 atoms, 81 k-points, further k-points of its own for the field's response): 93 s on 4 vCPUs (Intel Xeon 6975P-C).", "pydefect, finite-size charge corrections, 18 runs: 2 to 4 s each on 4 vCPUs, summing to 46 s.", "Its runs, timed or not, include those on the perfect crystal, and the semilocal search for the defect's structures."]}}